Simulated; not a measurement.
{"formula": "Pt2O2F3", "space_group": "C2/c", "property": "electric field gradients and quadrupole couplings", "method": {"name": "r²SCAN", "program": "dft", "known_error": "In our tests on 74 crystals, none a known magnet or with a U, 83 quadrupole couplings lay typically 10% from the measured ones, but small ones can be far off, and in four salts with nearly degenerate d orbitals Fe's Mössbauer splittings were mostly 1.6 to 3 times too large."}, "notes": ["The gradients are for atoms at rest. Vzz is the tensor's principal value of largest size. A coupling is the size of eQVzz/h, for the isotope's tabulated quadrupole moment Q (Stone, IAEA, INDC(NDS)-0833, 2021). A site's number counts its element's sites in the structure's order.", "Spin–orbit coupling is left out, which can move the gradients at and beside Pt. In our tests it moved some heavy elements' by next to nothing, and Bi's in Bi₂Se₃ by over half.", "The gradients are those of the magnetic state, whose order, uneven filling of the orbitals or slight distortion can give a site a gradient or an asymmetry that the structure's symmetry forbids. Where it makes a site's atoms differ, the largest is given. An NQR line leaves out the hyperfine field of that order, which would split it.", "The remaining notes are on the crystal's structure and ground state.", "Without a U, r²SCAN can turn an insulating oxide or halide with moments into a metal.", "r²SCAN can give a metal moments that are too large, or that the real one lacks, and can choose the wrong order."], "caution": "Some of these results are doubtful; see the notes after them.", "structure": {"cell": {"a": 12.85, "b": 4.646, "c": 5.589, "beta": 98.97}, "sites": [["Pt", "8f", 0.1501, 0.2398, 0.294], ["O", "8f", 0.2005, 0.1054, 0.6356], ["F", "4e", 0, 0.0679, 0.25], ["F", "8f", 0.0964, 0.4098, 0.9568]], "relaxed_in": "r²SCAN", "starting_structure": "a guess, made by putting other elements into another crystal's structure, and relaxing or resizing it with learned potentials"}, "values": {"sites": {"Pt": {"Vzz_1e21_V_per_m2": null}, "O": {"Vzz_1e21_V_per_m2": -20.2, "asymmetry": 0.09, "Vzz_axis": "at 82° to its shortest bond (to Pt)", "isotope": "17O", "quadrupole_coupling_size_MHz": 12.5, "highest_NQR_line_MHz": 3.75}, "F1": {"Vzz_1e21_V_per_m2": 21.8, "asymmetry": 0.33}, "F2": {"Vzz_1e21_V_per_m2": 19.0, "asymmetry": 0.6}}}, "ground_state": {"method": "r²SCAN", "program": "dft", "energy_above_hull_meV_per_atom": 27, "magnetic_order": "antiferromagnetic"}, "notes_on_the_results": {"notes": ["In 10²¹ V/m², Vzz comes out as +6.49 (asymmetry 0.35) at Pt. That isn't given as a value, since it's what is left of large parts that cancel, on which our codes have disagreed.", "Among the atoms of O, Vzz lies along 2 different directions.", "By Löwdin's projections, O's p orbital along the axis of Vzz holds 1.91 electrons, and the two across it 1.46 each on average. These counts move charge from anions to cations, so they compare only between sites with like neighbours, and to about 0.03 electron. In our tests such counts followed large changes of a gradient, but not always those of about 10%.", "At F1 and F2, a coarser mesh of k-points may change the gradient by up to a quarter, or by 0.04 × 10²¹ V/m² where it is small."]}, "run_times": {"this_property": ["r²SCAN single point with electric field gradients, 2 runs (28 atoms, spin-polarised): 50 s (168 k-points) and 55 s (294 k-points) on 16 vCPUs (AMD EPYC).", "r²SCAN single point (28 atoms, 288 k-points, spin-polarised): 90 s on 16 vCPUs (AMD EPYC).", "Together these used 52 vCPU-minutes."]}}